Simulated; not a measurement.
{"formula": "CsRbCN2", "space_group": "Cm", "property": "effective masses", "method": {"name": "r²SCAN without spin–orbit coupling or phonons, as the bare bands' conductivity masses, averaged over each edge's carriers at 300 K", "program": "The DFT code and BoltzTraP2 26.3.1", "known_error": "In our tests against HSE06 with spin–orbit coupling, r²SCAN's mean masses were 8% off for the electrons of 12 semiconductors and 13% off for the holes of nine, which were mostly too light."}, "notes": ["A carrier's mass is the harmonic mean over directions.", "The distance to the next band is the least at one k-point, among the states within 0.1 eV of the edge.", "Coordinates of k are in the reciprocal axes of the conventional cell.", "The remaining notes are on the crystal's structure and ground state.", "The gap in r²SCAN is typically 20 to 30% too narrow, by our tests."], "structure": {"cell": {"a": 6.283, "b": 6.169, "c": 6.134, "beta": 108.14}, "sites": [["Cs", "2a", 0, 0, 0], ["Rb", "2a", 0.3581, 0, 0.578], ["C", "2a", 0.6714, 0, 0.2892], ["N", "2a", 0.5221, 0, 0.1021], ["N", "2a", 0.8219, 0, 0.4763]], "relaxed_in": "r²SCAN", "starting_structure": "a calculated one from the Open Quantum Materials Database"}, "values": {"electron_mass_mₑ": 0.59, "electron_masses_by_direction_mₑ": {"at 5° from [101]": 0.51, "at 4° from [10−1]": 0.61, "along b": 0.69}, "electron_density_of_states_mass_mₑ": 0.59, "effective_density_of_conduction_states_at_300_K_per_cm3": 1.1e+19, "conduction_bottom_at": "Γ", "distance_to_the_next_conduction_band_eV": 0.44, "hole_mass_mₑ": 2.2, "hole_masses_by_direction_mₑ": {"along b": 0.93, "at 18° from the normal to the ab plane": 3.9, "at 18° from a": 22}, "hole_density_of_states_mass_mₑ": 3.8, "effective_density_of_valence_states_at_300_K_per_cm3": 1.9e+20, "valence_top_at": "zone-boundary point k = (1, 0, −0.5)", "distance_to_the_next_valence_band_eV": 0.1}, "ground_state": {"method": "r²SCAN", "program": "dft", "energy_above_hull_meV_per_atom": 13, "magnetic_order": "none"}, "run_times": {"this_property": ["r²SCAN single point with band energies, 5 runs (5 atoms, 100 k-points): from 14 s (bands at 138 k-points) to 22 s (bands at 320 k-points) on 4 vCPUs (Intel Xeon), summing to 91 s.", "BoltzTraP2, band interpolation and Boltzmann transport (5 atoms, 3 bands, 640 irreducible k-points): 14 s on 4 vCPUs (AMD EPYC).", "Together these used 7.0 vCPU-minutes."]}}